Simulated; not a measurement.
{"formula": "Ti6Co2N", "space_group": "P2_1/c", "property": "magnetic ground state among collinear orders", "method": {"name": "r²SCAN", "program": "dft", "known_error": "On metals of V to Ni other than oxides and halides in our tests, it told rightly whether a magnet has a net moment or is an antiferromagnet in 82 of 96, made strong magnets' net moments 14% too large on average, and gave moments to 13 of 22 that have no magnetic order. Its competing phases and elements may have used any of our builds. Put on one zero, their energies agreed within 0.13 meV per atom in nine of ten, but about one magnetic run in fifty ended in another state."}, "structure": {"cell": {"a": 5.452, "b": 5.729, "c": 9.719, "beta": 123.09}, "sites": [["Ti", "4e", 0.1256, 0.0271, 0.2436], ["Ti", "4e", 0.2526, 0.6978, 0.0574], ["Ti", "4e", 0.3602, 0.1948, 0.0582], ["Co", "4e", 0.2937, 0.069, 0.7558], ["N", "2a", 0, 0, 0]], "relaxed_in": "r²SCAN", "starting_structure": "a calculated one from the Alexandria database"}, "values": {"magnetic_order": "none", "kind_of_order_is_decided_in_this_method": true, "net_moment_μB_per_formula_unit": 0.0}, "ground_state": {"method": "r²SCAN", "program": "dft", "energy_above_hull_meV_per_atom": 99}, "notes_on_the_results": {"notes": ["No lower state came from starting with parallel or opposed spins."]}}